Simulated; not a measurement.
{"case": "Sb in place of Si at the interface of CoSi₂(111) on Si(111), type B", "method": "The results below are calculated by density functional theory, and not measured. Each follows the name of its functional. The learned potential PET-MAD relaxed 142 starting structures. From its lowest and displacements of the best, r²SCAN in our DFT code (PAW, 500 eV, Gaussian smearing of 0.1 eV) relaxed 14 to 0.02 eV/Å on a shifted 3×3 k-mesh, and gave the listed sites' values on 6×6. The slab has a dipole correction. Its two ends are held, at the distance that PET-MAD's relaxation or else the clean cell gave, unless r²SCAN's stress across it was over 0.3 GPa and so reset that. HSE06, also in our DFT code, ran on the whole cell at r²SCAN's structures. Its value is its difference from r²SCAN on 4×4, added to r²SCAN's. Taking that on 3×3 instead moves the energies and shifts that are given by up to 0.01 eV. For 4 of HSE06's sites our DFT code warned that a state with a gap or unpaired electrons might lie lower, which wasn't pursued. Band edges are the bulk crystal's in the same functional, placed in the cell by the potential at its atoms. For the lower density, only each region's lowest site, and any undistorted rival of a distorted one, were relaxed again by r²SCAN in a wider cell, with spin where they had it and values on 3×3. The meshes leave a change of under about 0.03 eV between the densities unresolved. A site has spin only where a moment is given. Nothing has spin–orbit coupling.", "check_against_measurements": "This method failed its check against measurements: r²SCAN missed 14 segregation and partition energies at silicides and germanides by 0.46 eV (root mean square), against 0.28 eV for guessing zero, though nearly all of those rest on one study each and about half weren't at equilibrium. Its shifts at the lowest site missed 22 measured changes in the effective barrier, mostly at unknown densities of dopant, by 0.26 eV, against 0.29 eV for guessing no change, and had the right sign for only 11 of the 15 that were 0.1 eV or more. No measurement tested the segregation energy from the semiconductor's interior, which site is lowest, the barriers themselves, or any value in HSE06 or at the lower density.", "numerical_checks": "In 24 cases at contacts, r²SCAN single points in VASP came within 0.08 eV of our DFT code's for one segregation energy each and any shift, and a finer k-mesh moved those by up to 0.04 eV. A longer search found no lower site for that energy but for a form of Se in Si that only a dense sheet can take. A slab thinner by a fifth moved four dopants' energies at one contact by up to 0.07 eV from the semiconductor's interior and 0.13 eV from the metal's.", "limits": "This is one ordered interface at 0 K, with one dopant atom in each cell. It has no steps, dislocations, vacancies, clusters or second phases, which can dominate a real sample, and nothing tests whether so much of the dopant would dissolve.", "interface": "Calculated figures here are r²SCAN's, unless another method is named. CoSi₂ (fluorite type, space group Fm-3m, with a = 5.32 Å before straining) is laid with its (111) face on Si(111), and its [−1 0 1] direction along the semiconductor's [1 0 −1]. The semiconductor has r²SCAN's own lattice, and the contact is strained to fit it, by +2.4% both along that direction and across it. That leaves it under a mean tension of 5.6 GPa, which a relaxed film lacks. That stress lowers a dopant's energy inside the contact by about 0.18 eV for each 5 Å³ that it adds, and does the opposite for one that shrinks the crystal. The Si ends in a plane of 4 Si. The next plane has 4 Si, and the one over it 4 Co. The bonds from the semiconductor to the contact, up to 1.2 times the sum of the covalent radii, are 4 Si–Co of 2.35 Å. In type B the silicide is turned by 180° about the normal. Each Co atom at the interface has eight Si neighbours. The slab has 29 Å of the semiconductor under 16 Å of the contact. The contact's far face is held on the strained crystal's sites, and is bare. Hydrogen closes every bond of the semiconductor's far face. The learned potential PET-MAD searched over where each crystal ends and how the two lie, with single atoms of Co and Si added or removed, and r²SCAN relaxed 5 of its lowest structures. The lowest of those was taken. Short anneals with that potential then found no lower arrangement of the same atoms. The search may have missed a lower structure, and kept only abrupt ones, so any mixing or further reaction of the two crystals is left out. The structure wasn't compared with a measured one.", "definitions": "The segregation energy is that of the cell with Sb on the lowest site found at the interface, less that with it on the lowest found in one side's interior, both in place of Si. It is negative where the dopant prefers the interface, which reaches from about 4.5 Å under the boundary to 2.9 Å over it. The boundary is the height at which Si, below, meets CoSi₂. The energies in sites count from that lowest site at the interface. Every cell is neutral and has one dopant, so in an interior too the dopants form a sheet. Its carriers can pass to the other side, 1 to 2 nm away, so that reference isn't a bulk crystal's at a set Fermi level. The shift is the doped cell's barrier for electrons less the clean cell's, from the electrostatic potential at the deep atoms of each side, so that it includes any band bending in the first 1 to 2 nm. The barrier for holes changes by as much the other way. A barrier lies between the Fermi level and a band edge of bulk Si, and is negative where the Fermi level is in that band. Sb was also tried in place of Co or as an interstitial, with DFT only where the potential put that near the lowest. Sites that replace different atoms are compared at the chemical potentials that the crystals Si and CoSi₂ set.", "warnings": ["In r²SCAN the fit leaves CoSi₂ under a mean tension of 5.6 GPa, which can move a misfitting dopant's energy there by tenths of an eV from a relaxed film's.", "Some of these results are doubtful; see the notes after them."], "dopant_density_in_1e14_per_cm2": 1.95, "segregation_energy_eV": {"from the interior of Si": {"r2SCAN": -0.84, "HSE06": -0.88}, "from the interior of CoSi₂": {"r2SCAN": -1.15, "HSE06": -0.95}}, "electron_barrier_shift_eV": {"r2SCAN": -0.31, "HSE06": -0.39}, "lowest_site_at_the_interface": {"relaxed_in": "r2SCAN", "place": "the second atomic layer of Si", "sort": "in place of Si", "height_over_the_boundary_A": -2.0, "neighbours": "4 Si at 2.55 to 2.62 Å", "replaces_atom": 71}, "partition_energy_eV": {"inside CoSi₂ less inside Si": {"r2SCAN": 0.3, "HSE06": 0.07}}, "barriers_eV": {"r2SCAN": {"clean": {"for electrons": 0.53, "for holes": 0.25}, "doped": {"for electrons": 0.22, "for holes": 0.56}}, "HSE06": {"clean": {"for electrons": 0.71, "for holes": 0.45}, "doped": {"for electrons": 0.32, "for holes": 0.84}}}, "at_a_lower_density_in_r2SCAN": {"dopant_density_in_1e14_per_cm2": 0.65, "segregation_energy_eV": {"from the interior of Si": -0.67, "from the interior of CoSi₂": -1.12}, "electron_barrier_shift_eV": -0.13, "neighbours_at_the_interface": "4 Si at 2.54 to 2.61 Å"}, "sites": [{"relaxed_in": "r2SCAN", "place": "the interior of Si", "sort": "in place of Si", "height_over_the_boundary_A": -14.5, "neighbours": "4 Si at 2.55 to 2.58 Å", "replaces_atom": 36, "counts_as_the_interface": false, "energy_eV": {"r2SCAN": 0.84, "HSE06": 0.88}, "raises_the_upper_ends_levels_against_the_lowers_by_eV": {"r2SCAN": 0.58}}, {"relaxed_in": "r2SCAN", "place": "the sixth atomic layer of Si", "sort": "in place of Si", "height_over_the_boundary_A": -8.2, "neighbours": "4 Si at 2.55 to 2.57 Å", "replaces_atom": 40, "counts_as_the_interface": false, "energy_eV": {"r2SCAN": 0.74}, "raises_the_upper_ends_levels_against_the_lowers_by_eV": {"r2SCAN": 0.54}}, {"relaxed_in": "r2SCAN", "place": "the third atomic layer of Si", "sort": "in place of Si", "height_over_the_boundary_A": -4.3, "neighbours": "4 Si at 2.54 to 2.55 Å", "replaces_atom": 70, "counts_as_the_interface": true, "energy_eV": {"r2SCAN": 0.54, "HSE06": 0.53}, "electron_barrier_shift_eV": {"r2SCAN": -0.54, "HSE06": -0.7}}, {"relaxed_in": "r2SCAN", "place": "the second atomic layer of Si", "sort": "in place of Si", "height_over_the_boundary_A": -2.0, "neighbours": "4 Si at 2.55 to 2.62 Å", "replaces_atom": 71, "counts_as_the_interface": true, "energy_eV": {"r2SCAN": 0.0, "HSE06": 0.0}, "electron_barrier_shift_eV": {"r2SCAN": -0.31, "HSE06": -0.39}}, {"relaxed_in": "r2SCAN", "place": "the first atomic layer of Si", "sort": "in place of Si", "height_over_the_boundary_A": -1.2, "neighbours": "1 Co at 2.54 Å and 3 Si at 2.57 to 2.58 Å", "replaces_atom": 72, "counts_as_the_interface": true, "energy_eV": {"r2SCAN": 0.19}, "electron_barrier_shift_eV": {"r2SCAN": -0.34}}, {"relaxed_in": "r2SCAN", "place": "the interior of CoSi₂", "sort": "in place of Si", "height_over_the_boundary_A": 8.2, "neighbours": "4 Co at 2.42 Å and 6 Si at 2.77 to 2.81 Å", "replaces_atom": 115, "counts_as_the_interface": false, "energy_eV": {"r2SCAN": 1.15, "HSE06": 0.95}}], "change_in_an_electrons_potential_energy": {"about": "In r²SCAN, with the dopant on that lowest site: the median over the other atoms in slices of 4 Å, against the deep atoms of Si.", "height_over_the_boundary_A": [-30, -27, -22, -17, -14, -10, -6, -1, 2, 6, 10, 14, 17], "eV": [0.0, 0.0, 0.0, 0.0, 0.0, -0.01, -0.04, 0.16, 0.3, 0.31, 0.32, 0.31, 0.31]}, "structures": {"about": "Cartesian positions in Å, both relaxed in r²SCAN. The doped one has the lowest site at the interface, and began from PET-MAD's relaxed structure. Atoms count from 1.", "cell": [[7.6993, 0.0, 0.0], [-3.8496, 6.6678, 0.0], [0.0, 0.0, 61.9063]], "boundary_z": 38.22, "held_atoms": [1, 2, 8, 9, 15, 16, 22, 23, 29, 30, 31, 32, 120, 122, 123, 131, 133, 134, 142, 144, 145, 153, 155, 156], "clean": ["Si -1.916 3.330 7.995", "Si 0.008 4.442 8.755", "Si 0.011 4.439 11.109", "Si 1.936 5.550 11.895", "Si 1.938 5.548 14.251", "Si -3.836 6.660 15.037", "Si -3.834 6.658 17.394", "Si -3.840 6.665 7.995", "Si 1.934 1.108 8.755", "Si 1.936 1.105 11.109", "Si 3.861 2.217 11.895", "Si 3.863 2.215 14.251", "Si -1.911 3.326 15.037", "Si -1.909 3.324 17.394", "Si 1.934 3.331 7.996", "Si 3.859 4.442 8.755", "Si 3.861 4.439 11.109", "Si -1.913 5.550 11.895", "Si -1.911 5.548 14.252", "Si 0.013 6.660 15.037", "Si 0.015 6.658 17.394", "Si 0.009 6.664 7.995", "Si 5.783 1.107 8.755", "Si 5.786 1.105 11.109", "Si 0.011 2.217 11.895", "Si 0.013 2.215 14.251", "Si 1.938 3.326 15.037", "Si 1.940 3.324 17.394", "H -1.917 3.331 6.500", "H -3.843 6.665 6.500", "H 1.934 3.329 6.501", "H 0.007 6.664 6.500", "Si 1.940 1.101 18.180", "Si 1.942 1.100 20.537", "Si 3.867 2.211 21.322", "Si 3.869 2.209 23.679", "Si -1.906 3.320 24.465", "Si -1.904 3.319 26.822", "Si 0.021 4.430 27.608", "Si 0.022 4.428 29.965", "Si 1.947 5.540 30.750", "Si 0.015 4.435 18.180", "Si 0.017 4.433 20.537", "Si 1.942 5.545 21.322", "Si 1.944 5.543 23.679", "Si -3.831 6.654 24.465", "Si -3.828 6.652 26.822", "Si 1.946 1.096 27.608", "Si 1.947 1.094 29.965", "Si 3.872 2.206 30.750", "Si 5.790 1.101 18.180", "Si 5.792 1.100 20.537", "Si 0.017 2.211 21.322", "Si 0.019 2.209 23.679", "Si 1.944 3.320 24.465", "Si 1.946 3.319 26.822", "Si 3.870 4.430 27.608", "Si 3.872 4.428 29.965", "Si -1.903 5.540 30.750", "Si 3.865 4.435 18.180", "Si 3.867 4.434 20.537", "Si -1.908 5.545 21.322", "Si -1.906 5.543 23.679", "Si 0.019 6.654 24.465", "Si 0.021 6.652 26.822", "Si 5.795 1.096 27.608", "Si 5.797 1.095 29.965", "Si 0.022 2.206 30.750", "Si 1.948 5.539 33.107", "Si -3.827 6.650 33.893", "Si -3.823 6.648 36.241", "Si 1.951 1.092 37.137", "Si 0.019 2.199 39.100", "Si 0.023 2.205 33.107", "Si 1.948 3.316 33.893", "Si 1.952 3.315 36.241", "Si 3.876 4.426 37.137", "Si 1.944 5.532 39.100", "Co 5.794 1.087 39.485", "Si 5.798 1.085 41.914", "Si 1.945 3.310 40.379", "Co 0.021 6.643 42.619", "Si -0.001 6.655 44.929", "Si 0.017 2.200 43.371", "Co 0.020 4.421 39.484", "Si 0.024 4.419 41.914", "Si 3.870 6.644 40.379", "Co 5.795 3.309 42.619", "Si 5.773 3.321 44.929", "Si 1.941 5.534 43.371", "Si -1.902 5.538 33.108", "Si 0.023 6.650 33.893", "Si 0.027 6.648 36.241", "Si 5.801 1.092 37.138", "Si 3.869 2.199 39.100", "Si 3.873 2.205 33.107", "Si -1.902 3.316 33.893", "Si -1.898 3.314 36.241", "Si 0.026 4.426 37.137", "Si -1.905 5.532 39.100", "Co 1.944 1.087 39.484", "Si 1.949 1.085 41.914", "Si 5.795 3.310 40.379", "Co 3.870 6.643 42.619", "Si 3.849 6.655 44.929", "Si 3.866 2.200 43.371", "Co 3.869 4.421 39.485", "Si 3.874 4.419 41.914", "Si 0.020 6.644 40.379", "Co 1.946 3.309 42.619", "Si 1.924 3.321 44.929", "Si -1.908 5.534 43.371", "Co -1.926 5.544 45.662", "Si -1.922 5.541 47.957", "Si 5.772 1.100 46.368", "Co 3.847 4.433 48.674", "Si 3.862 4.424 50.980", "Si -0.007 6.658 49.381", "Co 1.934 3.315 51.678", "Si 1.925 3.321 53.972", "Si -1.920 5.540 52.421", "Co 0.000 2.209 54.689", "Si 3.850 4.431 55.406", "Co -0.001 2.210 45.662", "Si 0.003 2.207 47.957", "Si 3.847 4.434 46.368", "Co 5.772 1.099 48.674", "Si 5.787 1.091 50.980", "Si 1.918 3.324 49.381", "Co 0.009 6.649 51.678", "Si 0.000 6.654 53.972", "Si 0.004 2.206 52.421", "Co -1.925 5.543 54.689", "Si 5.774 1.097 55.406", "Co 1.924 5.544 45.662", "Si 1.928 5.541 47.957", "Si 1.922 1.100 46.368", "Co -0.003 4.433 48.674", "Si 0.012 4.424 50.980", "Si 3.843 6.658 49.381", "Co 5.783 3.315 51.678", "Si 5.774 3.321 53.972", "Si 1.929 5.540 52.421", "Co 3.850 2.209 54.689", "Si 0.000 4.431 55.406", "Co 3.848 2.210 45.662", "Si 3.853 2.207 47.957", "Si -0.003 4.434 46.368", "Co 1.922 1.099 48.674", "Si 1.937 1.091 50.980", "Si 5.768 3.324 49.381", "Co 3.858 6.649 51.678", "Si 3.850 6.654 53.972", "Si 3.854 2.206 52.421", "Co 1.925 5.543 54.689", "Si 1.925 1.097 55.406"], "doped": ["Si -1.916 3.330 7.885", "Si 0.008 4.442 8.644", "Si 0.010 4.440 10.999", "Si 1.935 5.551 11.786", "Si 1.936 5.550 14.143", "Si -3.838 6.661 14.929", "Si -3.837 6.660 17.286", "Si -3.840 6.665 7.885", "Si 1.934 1.108 8.645", "Si 1.935 1.106 11.000", "Si 3.860 2.217 11.787", "Si 3.861 2.216 14.144", "Si -1.913 3.327 14.930", "Si -1.912 3.326 17.288", "Si 1.934 3.331 7.885", "Si 3.859 4.442 8.644", "Si 3.860 4.440 10.999", "Si -1.915 5.551 11.786", "Si -1.913 5.550 14.143", "Si 0.011 6.661 14.930", "Si 0.013 6.660 17.288", "Si 0.009 6.664 7.885", "Si 5.783 1.107 8.645", "Si 5.785 1.106 11.000", "Si 0.010 2.218 11.786", "Si 0.011 2.216 14.143", "Si 1.936 3.327 14.930", "Si 1.937 3.326 17.288", "H -1.917 3.331 6.390", "H -3.843 6.665 6.390", "H 1.934 3.329 6.390", "H 0.007 6.664 6.390", "Si 1.937 1.103 18.073", "Si 1.938 1.102 20.431", "Si 3.863 2.214 21.213", "Si 3.864 2.213 23.569", "Si -1.913 3.323 24.360", "Si -1.914 3.321 26.716", "Si 0.014 4.435 27.482", "Si 0.017 4.433 29.829", "Si 1.929 5.537 30.641", "Si 0.013 4.437 18.075", "Si 0.014 4.436 20.434", "Si 1.939 5.548 21.219", "Si 1.940 5.547 23.578", "Si -3.836 6.658 24.368", "Si -3.835 6.657 26.728", "Si 1.941 1.101 27.513", "Si 1.944 1.100 29.874", "Si 3.866 2.210 30.672", "Si 5.787 1.103 18.073", "Si 5.789 1.102 20.430", "Si 0.013 2.213 21.219", "Si 0.014 2.212 23.578", "Si 1.941 3.323 24.359", "Si 1.943 3.321 26.716", "Si 3.864 4.433 27.513", "Si 3.866 4.429 29.873", "Si -1.896 5.537 30.640", "Si 3.862 4.438 18.073", "Si 3.863 4.437 20.430", "Si -1.912 5.548 21.219", "Si -1.911 5.547 23.578", "Si 0.014 6.661 24.359", "Si 0.015 6.662 26.716", "Si 5.788 1.101 27.514", "Si 5.789 1.100 29.875", "Si 0.017 2.226 30.641", "Si 1.908 5.525 32.998", "Si -3.834 6.656 33.621", "Sb -3.819 6.646 36.166", "Si 2.105 1.190 37.199", "Si 0.029 2.201 39.113", "Si 0.017 2.249 32.998", "Si 1.948 3.318 33.842", "Si 1.928 3.328 36.203", "Si 3.868 4.244 37.200", "Si 1.951 5.531 39.113", "Co 5.815 1.080 39.484", "Si 5.806 1.085 41.920", "Si 1.967 3.302 40.376", "Co 0.030 6.643 42.614", "Si 0.011 6.652 44.926", "Si 0.026 2.201 43.373", "Co 0.030 4.420 39.463", "Si 0.033 4.418 41.904", "Si 3.876 6.645 40.378", "Co 5.804 3.308 42.614", "Si 5.785 3.318 44.926", "Si 1.949 5.532 43.373", "Si -1.876 5.524 32.997", "Si 0.015 6.661 33.840", "Si 0.025 6.636 36.201", "Si 5.647 1.182 37.194", "Si 3.877 2.199 39.013", "Si 3.867 2.209 33.035", "Si -1.915 3.318 33.841", "Si -1.889 3.324 36.202", "Si 0.018 4.431 37.134", "Si -1.892 5.530 39.122", "Co 1.941 1.078 39.488", "Si 1.958 1.085 41.920", "Si 5.790 3.300 40.374", "Co 3.879 6.642 42.617", "Si 3.860 6.652 44.929", "Si 3.874 2.200 43.375", "Co 3.880 4.437 39.489", "Si 3.882 4.417 41.920", "Si 0.030 6.660 40.374", "Co 1.954 3.308 42.615", "Si 1.935 3.319 44.927", "Si -1.898 5.532 43.373", "Co -1.914 5.541 45.662", "Si -1.915 5.540 47.958", "Si 5.783 1.097 46.369", "Co 3.854 4.432 48.676", "Si 3.864 4.425 50.982", "Si 0.001 6.657 49.381", "Co 1.937 3.315 51.678", "Si 1.925 3.321 53.972", "Si -1.917 5.539 52.422", "Co 0.000 2.209 54.689", "Si 3.850 4.431 55.406", "Co 0.010 2.207 45.663", "Si 0.010 2.207 47.958", "Si 3.859 4.430 46.369", "Co 5.779 1.098 48.675", "Si 5.789 1.091 50.982", "Si 1.926 3.323 49.380", "Co 0.012 6.649 51.678", "Si 0.000 6.654 53.972", "Si 0.008 2.205 52.421", "Co -1.925 5.543 54.689", "Si 5.774 1.098 55.406", "Co 1.935 5.541 45.663", "Si 1.935 5.540 47.958", "Si 1.934 1.096 46.369", "Co 0.005 4.432 48.674", "Si 0.014 4.425 50.980", "Si 3.850 6.657 49.381", "Co 5.786 3.315 51.678", "Si 5.774 3.321 53.972", "Si 1.933 5.540 52.421", "Co 3.850 2.209 54.689", "Si 0.000 4.431 55.406", "Co 3.860 2.207 45.663", "Si 3.860 2.207 47.957", "Si 0.009 4.430 46.367", "Co 1.929 1.098 48.676", "Si 1.939 1.090 50.982", "Si 5.775 3.323 49.381", "Co 3.862 6.649 51.678", "Si 3.850 6.654 53.972", "Si 3.858 2.205 52.422", "Co 1.925 5.543 54.689", "Si 1.925 1.098 55.406"]}, "notes_on_the_results": {"warnings": ["On some of the other sites r²SCAN's Fermi level reaches a band edge, which limits their shifts.", "In r²SCAN the segregation energy from Si changes by +0.17 eV at the lower density, so the main value isn't a lone dopant's."]}, "run_times": ["r²SCAN relaxation in our DFT code, 15 runs (156 atoms): 165 to 424 s each on 16 vCPUs (AMD EPYC).", "search of the dopant's sites with the learned potential PET-MAD (156 atoms): 617 s on 16 vCPUs (AMD EPYC).", "r²SCAN single point in our DFT code, 20 runs (156 atoms): 118 to 645 s each on 16 vCPUs (AMD EPYC).", "HSE06 single point in our DFT code, 10 runs (156 atoms): 219 to 516 s each on 32 vCPUs (AMD EPYC).", "r²SCAN relaxation in our DFT code, 4 runs (468 atoms): 694 to 868 s each on 32 vCPUs (AMD EPYC).", "r²SCAN single point in our DFT code, 3 runs (468 atoms): 395 to 1,147 s each on 32 vCPUs (AMD EPYC).", "run in our DFT code that needed a larger machine (468 atoms): 1,108 s on 32 vCPUs (AMD EPYC).", "r²SCAN single point in our DFT code (468 atoms): 521 s on 60 vCPUs (Intel Xeon).", "r²SCAN band edges of a bulk crystal in our DFT code, 2 runs (2 atoms): 5 s each on 16 vCPUs (AMD EPYC).", "HSE06 band edges of a bulk crystal in our DFT code (2 atoms): 7 s on 16 vCPUs (AMD EPYC)."]}